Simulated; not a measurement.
{"material": "amorphous Ga₀.₇Tb₀.₃O₁.₅ on 4H-SiC", "family": "amorphous insulators on GaN and silicon carbide", "design": {"channel": "4H-SiC", "host": "Ga", "guest": "Tb", "share": 0.3, "nitrogen": 0}, "what": "one periodic stack of amorphous Ga₀.₇Tb₀.₃O₁.₅ and 4H-SiC(0001), with two interfaces", "formula": "Ga28Tb12C120H24O72Si120", "method": "Quenched from the melt with the learned potential PET-MAD, and partly relaxed in r²SCAN (our DFT code) with the channel's inner planes held. The barriers use this stack's line-up, HSE06 edges for the channel, and dielectric-dependent PBE0 edges for the vibrating glass. The channel is two mirrored halves, whose backs are capped with hydrogen and face each other across a gap.", "check_against_measurements": {"summary": "Barriers for holes were compared with 18 photoemission values from three groups, mostly of simple oxides on GaN. A change of insulator within one group's values was 0.63 eV off, against 1.03 eV for predicting no change, but among the metal oxides alone it was hardly better than predicting no change. Barriers for electrons failed the same check (1.6 eV off, no better than no change), and oxynitrides, the interface's own dipole and the other properties are unchecked.", "properties": {"barrier for holes": {"bar": "missed, with an error in a change of 0.63 eV, where 0.5 was allowed and predicting no change gives 1.03", "least_change_taken_as_resolved": "0.65 eV"}}, "failed": {"barrier for electrons": "an error in a change of 1.63 eV, against a bar of 0.50 and 1.60 for predicting no change"}}, "known_limit": "Against 12 measured cases on GaN and SiC, ten of this method's conduction edges were within about 0.8 eV, as often high as low. MgO's was about 3 eV too low, and that of an oxide of Al and Ti 1.5 eV too high. So a change in the barrier for electrons between insulators was no better than predicting none. Where our DFT code holds a lanthanide's 4f shell in the core, it uses pslibrary's PAW files with an added f projector. That projector was set by agreement with VASP, so a repeat in VASP isn't wholly independent.", "caveats": ["The learned potential treated Tb as Y. DFT has Tb with its 4f shell in the core, so the edges leave out any 4f levels.", "By our own rule, a cell is partly crystallised if its cations' strongest Bragg peak is over half a perfect crystal's. Glassy ones have 0.15 to 0.4 of it, and some lie between.", "The hybrid's gaps of these glasses can miss those of real films by about 2 eV either way. Silica's is 9.9 eV against a measured 8.9 (Afanas'ev and Stesmans, 2000), and MgO's barriers on GaN are 2.3 eV for holes and 0.1 for electrons, against a measured 1.2 and 2.8 (Supardan and colleagues, 2019)."], "quench_ps": 13.8, "partly_crystallised": false, "strongest_bragg_peak_of_the_cations": 0.295, "barriers_ev": {"electrons": -0.979, "holes": 2.943}, "r2scan_gap_at_one_k_point_ev": 1.555, "largest_force_left_ev_angstrom": 0.061, "structure_from_learned_potential": {"lattice_angstrom": [[9.228, 5.328, 0.0], [-9.228, 5.328, 0.0], [0.0, 0.0, 44.061]], "sites_fractional": [["Si", 0.0007, 0.4999, 0.623], ["Si", 0.1638, 0.8328, 0.6234], ["Si", 0.999, 0.9994, 0.6219], ["Si", 0.1668, 0.3324, 0.6222], ["Si", 0.3352, 0.6636, 0.6223], ["Si", 0.3325, 0.1658, 0.6211], ["Si", 0.5012, 0.4989, 0.6238], ["Si", 0.6657, 0.8315, 0.6223], ["Si", 0.4902, 0.9894, 0.6209], ["Si", 0.6633, 0.329, 0.6214], ["Si", 0.8338, 0.6683, 0.623], ["Si", 0.8309, 0.1657, 0.6206], ["C", 0.1668, 0.6669, 0.6086], ["C", 0.3281, 0.997, 0.6072], ["C", 0.1647, 0.1651, 0.6076], ["C", 0.3341, 0.4968, 0.6083], ["C", 0.4995, 0.8291, 0.6069], ["C", 0.4997, 0.3331, 0.6077], ["C", 0.6667, 0.665, 0.6084], ["C", 0.8332, 0.9996, 0.6077], ["C", 0.6622, 0.1616, 0.6076], ["C", 0.8327, 0.4993, 0.6087], ["C", 0.999, 0.8335, 0.6082], ["C", 0.9995, 0.3336, 0.6079], ["Si", 0.1667, 0.667, 0.5655], ["Si", 0.3319, 0.9989, 0.5648], ["Si", 0.1661, 0.1663, 0.5649], ["Si", 0.3337, 0.4994, 0.5653], ["Si", 0.4999, 0.8323, 0.5648], ["Si", 0.5, 0.3338, 0.565], ["Si", 0.6664, 0.666, 0.5654], ["Si", 0.8333, 0.9998, 0.5648], ["Si", 0.6657, 0.1657, 0.5648], ["Si", 0.8333, 0.5002, 0.5654], ["Si", 1.0, 0.8335, 0.5651], ["Si", 0.0002, 0.3339, 0.565], ["C", 0.1667, 0.5, 0.5507], ["C", 0.3333, 0.8333, 0.5507], ["C", 0.1667, 1.0, 0.5507], ["C", 0.3333, 0.3333, 0.5507], ["C", 0.5, 0.6667, 0.5507], ["C", 0.5, 0.1667, 0.5507], ["C", 0.6667, 0.5, 0.5507], ["C", 0.8333, 0.8333, 0.5507], ["C", 0.6667, 1.0, 0.5507], ["C", 0.8333, 0.3333, 0.5507], ["C", 0.0, 0.6667, 0.5507], ["C", 0.0, 0.1667, 0.5507], ["Si", 0.1667, 0.5, 0.5077], ["Si", 0.3333, 0.8333, 0.5077], ["Si", 0.1667, 1.0, 0.5077], ["Si", 0.3333, 0.3333, 0.5077], ["Si", 0.5, 0.6667, 0.5077], ["Si", 0.5, 0.1667, 0.5077], ["Si", 0.6667, 0.5, 0.5077], ["Si", 0.8333, 0.8333, 0.5077], ["Si", 0.6667, 1.0, 0.5077], ["Si", 0.8333, 0.3333, 0.5077], ["Si", 0.0, 0.6667, 0.5077], ["Si", 0.0, 0.1667, 0.5077], ["C", 0.1667, 0.6667, 0.4934], ["C", 0.3333, 0.0, 0.4934], ["C", 0.1667, 0.1667, 0.4934], ["C", 0.3333, 0.5, 0.4934], ["C", 0.5, 0.8333, 0.4934], ["C", 0.5, 0.3333, 0.4934], ["C", 0.6667, 0.6667, 0.4934], ["C", 0.8333, 0.0, 0.4934], ["C", 0.6667, 0.1667, 0.4934], ["C", 0.8333, 0.5, 0.4934], ["C", 0.0, 0.8333, 0.4934], ["C", 0.0, 0.3333, 0.4934], ["Si", 0.1667, 0.6667, 0.4505], ["Si", 0.3333, 0.0, 0.4505], ["Si", 0.1667, 0.1667, 0.4505], ["Si", 0.3333, 0.5, 0.4505], ["Si", 0.5, 0.8333, 0.4505], ["Si", 0.5, 0.3333, 0.4505], ["Si", 0.6667, 0.6667, 0.4505], ["Si", 0.8333, 0.0, 0.4505], ["Si", 0.6667, 0.1667, 0.4505], ["Si", 0.8333, 0.5, 0.4505], ["Si", 0.0, 0.8333, 0.4505], ["Si", 0.0, 0.3333, 0.4505], ["C", 1.0, 0.5, 0.4364], ["C", 0.1667, 0.8333, 0.4364], ["C", 0.0, 0.0, 0.4364], ["C", 0.1667, 0.3333, 0.4364], ["C", 0.3333, 0.6667, 0.4364], ["C", 0.3333, 0.1667, 0.4364], ["C", 0.5, 0.5, 0.4364], ["C", 0.6667, 0.8333, 0.4364], ["C", 0.5, 1.0, 0.4364], ["C", 0.6667, 0.3333, 0.4364], ["C", 0.8333, 0.6667, 0.4364], ["C", 0.8333, 0.1667, 0.4364], ["Si", 1.0, 0.5, 0.3934], ["Si", 0.1667, 0.8333, 0.3934], ["Si", 0.0, 0.0, 0.3934], ["Si", 0.1667, 0.3333, 0.3934], ["Si", 0.3333, 0.6667, 0.3934], ["Si", 0.3333, 0.1667, 0.3934], ["Si", 0.5, 0.5, 0.3934], ["Si", 0.6667, 0.8333, 0.3934], ["Si", 0.5, 1.0, 0.3934], ["Si", 0.6667, 0.3333, 0.3934], ["Si", 0.8333, 0.6667, 0.3934], ["Si", 0.8333, 0.1667, 0.3934], ["C", 0.1667, 0.6667, 0.3791], ["C", 0.3333, 0.0, 0.3791], ["C", 0.1667, 0.1667, 0.3791], ["C", 0.3333, 0.5, 0.3791], ["C", 0.5, 0.8333, 0.3791], ["C", 0.5, 0.3333, 0.3791], ["C", 0.6667, 0.6667, 0.3791], ["C", 0.8333, 0.0, 0.3791], ["C", 0.6667, 0.1667, 0.3791], ["C", 0.8333, 0.5, 0.3791], ["C", 0.0, 0.8333, 0.3791], ["C", 0.0, 0.3333, 0.3791], ["H", 0.1667, 0.6667, 0.3548], ["H", 0.3333, 0.0, 0.3548], ["H", 0.1667, 0.1667, 0.3548], ["H", 0.3333, 0.5, 0.3548], ["H", 0.5, 0.8333, 0.3548], ["H", 0.5, 0.3333, 0.3548], ["H", 0.6667, 0.6667, 0.3548], ["H", 0.8333, 0.0, 0.3548], ["H", 0.6667, 0.1667, 0.3548], ["H", 0.8333, 0.5, 0.3548], ["H", 0.0, 0.8333, 0.3548], ["H", 0.0, 0.3333, 0.3548], ["Si", 0.0002, 0.5012, 0.9992], ["Si", 0.1668, 0.839, 0.0011], ["Si", 0.0006, 0.0035, 0.0018], ["Si", 0.1674, 0.3397, 0.9999], ["Si", 0.3373, 0.6726, 0.9983], ["Si", 0.3322, 0.1714, 0.0], ["Si", 0.4997, 0.5058, 0.9992], ["Si", 0.6719, 0.8381, 0.0008], ["Si", 0.5, 0.003, 0.999], ["Si", 0.6687, 0.3371, 0.0002], ["Si", 0.8317, 0.6658, 0.9991], ["Si", 0.8349, 0.1708, 0.0004], ["C", 0.1681, 0.6705, 0.0129], ["C", 0.3336, 0.0045, 0.0142], ["C", 0.1668, 0.1714, 0.0146], ["C", 0.3346, 0.5052, 0.0137], ["C", 0.5024, 0.8368, 0.0137], ["C", 0.5001, 0.3375, 0.0134], ["C", 0.6672, 0.6687, 0.0142], ["C", 0.8356, 0.0049, 0.0149], ["C", 0.6673, 0.1694, 0.014], ["C", 0.8354, 0.5024, 0.0143], ["C", 0.9982, 0.8344, 0.0143], ["C", 0.0006, 0.3369, 0.0144], ["Si", 0.167, 0.6671, 0.0566], ["Si", 0.3336, 0.0009, 0.0571], ["Si", 0.1668, 0.1677, 0.0573], ["Si", 0.3339, 0.5013, 0.0568], ["Si", 0.5002, 0.8336, 0.0567], ["Si", 0.4999, 0.3341, 0.0568], ["Si", 0.6665, 0.6666, 0.057], ["Si", 0.8336, 0.0009, 0.0576], ["Si", 0.6667, 0.1671, 0.0569], ["Si", 0.8338, 0.5003, 0.057], ["Si", 0.9993, 0.833, 0.0573], ["Si", 0.9999, 0.334, 0.0571], ["C", 0.1667, 0.5, 0.0713], ["C", 0.3333, 0.8333, 0.0713], ["C", 0.1667, 1.0, 0.0713], ["C", 0.3333, 0.3333, 0.0713], ["C", 0.5, 0.6667, 0.0713], ["C", 0.5, 0.1667, 0.0713], ["C", 0.6667, 0.5, 0.0713], ["C", 0.8333, 0.8333, 0.0713], ["C", 0.6667, 1.0, 0.0713], ["C", 0.8333, 0.3333, 0.0713], ["C", 0.0, 0.6667, 0.0713], ["C", 0.0, 0.1667, 0.0713], ["Si", 0.1667, 0.5, 0.1143], ["Si", 0.3333, 0.8333, 0.1143], ["Si", 0.1667, 1.0, 0.1143], ["Si", 0.3333, 0.3333, 0.1143], ["Si", 0.5, 0.6667, 0.1143], ["Si", 0.5, 0.1667, 0.1143], ["Si", 0.6667, 0.5, 0.1143], ["Si", 0.8333, 0.8333, 0.1143], ["Si", 0.6667, 1.0, 0.1143], ["Si", 0.8333, 0.3333, 0.1143], ["Si", 0.0, 0.6667, 0.1143], ["Si", 0.0, 0.1667, 0.1143], ["C", 0.1667, 0.6667, 0.1286], ["C", 0.3333, 0.0, 0.1286], ["C", 0.1667, 0.1667, 0.1286], ["C", 0.3333, 0.5, 0.1286], ["C", 0.5, 0.8333, 0.1286], ["C", 0.5, 0.3333, 0.1286], ["C", 0.6667, 0.6667, 0.1286], ["C", 0.8333, 0.0, 0.1286], ["C", 0.6667, 0.1667, 0.1286], ["C", 0.8333, 0.5, 0.1286], ["C", 0.0, 0.8333, 0.1286], ["C", 0.0, 0.3333, 0.1286], ["Si", 0.1667, 0.6667, 0.1714], ["Si", 0.3333, 0.0, 0.1714], ["Si", 0.1667, 0.1667, 0.1714], ["Si", 0.3333, 0.5, 0.1714], ["Si", 0.5, 0.8333, 0.1714], ["Si", 0.5, 0.3333, 0.1714], ["Si", 0.6667, 0.6667, 0.1714], ["Si", 0.8333, 0.0, 0.1714], ["Si", 0.6667, 0.1667, 0.1714], ["Si", 0.8333, 0.5, 0.1714], ["Si", 0.0, 0.8333, 0.1714], ["Si", 0.0, 0.3333, 0.1714], ["C", 1.0, 0.5, 0.1856], ["C", 0.1667, 0.8333, 0.1856], ["C", 0.0, 0.0, 0.1856], ["C", 0.1667, 0.3333, 0.1856], ["C", 0.3333, 0.6667, 0.1856], ["C", 0.3333, 0.1667, 0.1856], ["C", 0.5, 0.5, 0.1856], ["C", 0.6667, 0.8333, 0.1856], ["C", 0.5, 1.0, 0.1856], ["C", 0.6667, 0.3333, 0.1856], ["C", 0.8333, 0.6667, 0.1856], ["C", 0.8333, 0.1667, 0.1856], ["Si", 1.0, 0.5, 0.2286], ["Si", 0.1667, 0.8333, 0.2286], ["Si", 0.0, 0.0, 0.2286], ["Si", 0.1667, 0.3333, 0.2286], ["Si", 0.3333, 0.6667, 0.2286], ["Si", 0.3333, 0.1667, 0.2286], ["Si", 0.5, 0.5, 0.2286], ["Si", 0.6667, 0.8333, 0.2286], ["Si", 0.5, 1.0, 0.2286], ["Si", 0.6667, 0.3333, 0.2286], ["Si", 0.8333, 0.6667, 0.2286], ["Si", 0.8333, 0.1667, 0.2286], ["C", 0.1667, 0.6667, 0.2429], ["C", 0.3333, 0.0, 0.2429], ["C", 0.1667, 0.1667, 0.2429], ["C", 0.3333, 0.5, 0.2429], ["C", 0.5, 0.8333, 0.2429], ["C", 0.5, 0.3333, 0.2429], ["C", 0.6667, 0.6667, 0.2429], ["C", 0.8333, 0.0, 0.2429], ["C", 0.6667, 0.1667, 0.2429], ["C", 0.8333, 0.5, 0.2429], ["C", 0.0, 0.8333, 0.2429], ["C", 0.0, 0.3333, 0.2429], ["H", 0.1667, 0.6667, 0.2672], ["H", 0.3333, 0.0, 0.2672], ["H", 0.1667, 0.1667, 0.2672], ["H", 0.3333, 0.5, 0.2672], ["H", 0.5, 0.8333, 0.2672], ["H", 0.5, 0.3333, 0.2672], ["H", 0.6667, 0.6667, 0.2672], ["H", 0.8333, 0.0, 0.2672], ["H", 0.6667, 0.1667, 0.2672], ["H", 0.8333, 0.5, 0.2672], ["H", 0.0, 0.8333, 0.2672], ["H", 0.0, 0.3333, 0.2672], ["O", 0.3352, 0.4546, 0.822], ["Ga", 0.2848, 0.5869, 0.8759], ["O", 0.1371, 0.5135, 0.8478], ["O", 0.7618, 0.2967, 0.722], ["O", 0.4783, 0.0633, 0.8883], ["Tb", 0.2731, 0.3056, 0.9248], ["O", 0.8532, 0.8253, 0.7148], ["O", 0.1621, 0.8493, 0.9631], ["O", 0.6691, 0.8321, 0.6586], ["Ga", 0.8628, 0.4294, 0.7999], ["O", 0.8358, 0.2979, 0.9052], ["O", 0.9889, 0.68, 0.7161], ["Tb", 0.1944, 0.6674, 0.6889], ["O", 0.184, 0.5235, 0.7293], ["Ga", 0.4394, 0.6481, 0.8129], ["O", 0.6292, 0.9238, 0.7662], ["O", 0.3211, 0.03, 0.7719], ["Ga", 0.8738, 0.766, 0.8904], ["Ga", 0.3312, 0.0854, 0.8736], ["O", 0.0146, 0.4202, 0.7808], ["O", 0.6607, 0.5108, 0.7208], ["O", 0.7815, 0.5158, 0.7739], ["Ga", 0.472, 0.784, 0.7449], ["O", 0.3592, 0.6661, 0.777], ["Ga", 0.85, 0.6791, 0.7442], ["O", 0.128, 0.7363, 0.7816], ["O", 0.1562, 0.3196, 0.6593], ["Ga", 0.1587, 0.0011, 0.9441], ["O", 0.6238, 0.6893, 0.8034], ["Tb", 0.8271, 0.1601, 0.747], ["O", 0.2106, 0.0691, 0.906], ["O", 0.6799, 0.9852, 0.9155], ["Ga", 0.742, 0.8583, 0.7829], ["O", 0.9904, 0.6867, 0.8975], ["Ga", 0.2185, 0.8946, 0.8052], ["O", 0.5396, 0.3539, 0.9143], ["O", 0.4451, 0.2998, 0.7894], ["Ga", 0.5095, 0.5214, 0.7009], ["O", 0.714, 0.2265, 0.7851], ["O", 0.0127, 0.206, 0.7165], ["O", 0.1479, 0.8269, 0.6613], ["Ga", 0.995, 0.3423, 0.936], ["O", 0.6652, 0.3198, 0.6586], ["Ga", 0.7785, 0.6478, 0.8174], ["O", 0.8596, 0.0457, 0.8001], ["Tb", 0.8504, 0.1121, 0.881], ["O", 0.7096, 0.0091, 0.7112], ["Tb", 0.8196, 0.4882, 0.6886], ["Tb", 0.6217, 0.1227, 0.6857], ["Ga", 0.6613, 0.5032, 0.9425], ["O", 0.3942, 0.5139, 0.8959], ["O", 0.6713, 0.345, 0.9631], ["O", 0.8892, 0.9308, 0.9043], ["Tb", 0.6171, 0.1638, 0.928], ["O", 0.3347, 0.6551, 0.6587], ["O", 0.1679, 0.3504, 0.963], ["Ga", 0.706, 0.8448, 0.698], ["O", 0.6943, 0.8497, 0.9639], ["O", 0.6852, 0.6359, 0.9061], ["Ga", 0.993, 0.1714, 0.6759], ["O", 0.9962, 0.0022, 0.6608], ["O", 0.87, 0.807, 0.8461], ["O", 0.361, 0.7676, 0.899], ["O", 0.1607, 0.2592, 0.771], ["O", 0.8219, 0.6516, 0.9623], ["Ga", 0.0033, 0.8445, 0.6867], ["Ga", 0.448, 0.3719, 0.8265], ["O", 0.0215, 0.1984, 0.9179], ["Tb", 0.6018, 0.3177, 0.753], ["O", 0.0021, 0.5042, 0.6607], ["O", 0.3429, 0.3499, 0.7155], ["O", 0.8424, 0.1715, 0.9627], ["O", 0.3482, 0.8307, 0.7248], ["O", 0.6462, 0.0025, 0.8477], ["Ga", 0.5437, 0.473, 0.8835], ["O", 0.1217, 0.4964, 0.9069], ["Ga", 0.455, 0.9058, 0.8643], ["O", 0.1383, 0.0191, 0.8095], ["Ga", 0.2535, 0.1605, 0.7809], ["O", 0.4544, 0.1497, 0.7167], ["O", 0.469, 0.9698, 0.657], ["Ga", 0.1825, 0.3503, 0.7333], ["O", 0.4207, 0.7286, 0.847], ["Tb", 0.0969, 0.3329, 0.819], ["O", 0.0075, 0.4968, 0.9616], ["O", 0.8706, 0.7913, 0.7794], ["Ga", 0.7331, 0.1199, 0.8164], ["Ga", 0.8503, 0.0087, 0.9397], ["O", 0.0015, 0.0017, 0.9638], ["O", 0.8486, 0.6794, 0.6605], ["Ga", 0.3023, 0.9691, 0.7327], ["Tb", 0.5313, 0.7445, 0.9275], ["O", 0.5023, 0.5127, 0.9613], ["O", 0.5101, 0.497, 0.6607], ["O", 0.312, 0.1688, 0.9626], ["O", 0.8322, 0.1659, 0.6584], ["Tb", 0.1677, 0.6913, 0.9308], ["O", 0.3441, 0.6825, 0.961], ["O", 0.8865, 0.5616, 0.8293], ["O", 0.6204, 0.5043, 0.8444], ["O", 0.3753, 0.2665, 0.8614], ["Ga", 0.3118, 0.1781, 0.6961], ["Ga", 0.1627, 0.5991, 0.7667], ["O", 0.3363, 0.1672, 0.6574], ["O", 0.3091, 0.9407, 0.8429], ["O", 0.0299, 0.1505, 0.85], ["O", 0.1667, 0.9993, 0.7123], ["Tb", 0.9449, 0.4832, 0.8719], ["Ga", 0.9725, 0.9876, 0.8287], ["O", 0.4958, 0.0067, 0.9627], ["O", 0.8681, 0.292, 0.8355], ["O", 0.5356, 0.6947, 0.7174]]}, "structure_after_r2scan": {"lattice_angstrom": [[9.228, 5.328, 0.0], [-9.228, 5.328, 0.0], [0.0, 0.0, 44.061]], "sites_fractional": [["Si", 0.0012, 0.499, 0.623], ["Si", 0.1651, 0.8323, 0.6227], ["Si", 0.9999, 0.9985, 0.6215], ["Si", 0.1675, 0.3317, 0.6219], ["Si", 0.3369, 0.6627, 0.6218], ["Si", 0.3337, 0.1654, 0.6208], ["Si", 0.5007, 0.498, 0.6228], ["Si", 0.6667, 0.8309, 0.6222], ["Si", 0.4898, 0.988, 0.6209], ["Si", 0.6645, 0.3291, 0.6215], ["Si", 0.8342, 0.6676, 0.6228], ["Si", 0.8321, 0.1649, 0.6205], ["C", 0.1679, 0.6662, 0.6087], ["C", 0.329, 0.9969, 0.607], ["C", 0.1657, 0.1646, 0.6076], ["C", 0.3338, 0.4958, 0.6077], ["C", 0.5007, 0.8289, 0.6069], ["C", 0.5006, 0.3324, 0.6076], ["C", 0.6672, 0.6648, 0.6083], ["C", 0.8339, 0.9987, 0.6077], ["C", 0.6626, 0.1608, 0.608], ["C", 0.8334, 0.499, 0.6088], ["C", 0.9995, 0.8326, 0.6081], ["C", 0.0, 0.3329, 0.6079], ["Si", 0.1669, 0.6668, 0.5654], ["Si", 0.332, 0.9989, 0.5646], ["Si", 0.1663, 0.1662, 0.5648], ["Si", 0.3335, 0.4991, 0.565], ["Si", 0.5002, 0.8322, 0.5647], ["Si", 0.5002, 0.3335, 0.5649], ["Si", 0.6666, 0.666, 0.5653], ["Si", 0.8334, 0.9996, 0.5648], ["Si", 0.6657, 0.1654, 0.5649], ["Si", 0.8333, 0.5001, 0.5654], ["Si", 0.0, 0.8334, 0.565], ["Si", 0.0003, 0.3338, 0.5649], ["C", 0.1667, 0.5, 0.5507], ["C", 0.3333, 0.8333, 0.5507], ["C", 0.1667, 1.0, 0.5507], ["C", 0.3333, 0.3333, 0.5507], ["C", 0.5, 0.6667, 0.5507], ["C", 0.5, 0.1667, 0.5507], ["C", 0.6667, 0.5, 0.5507], ["C", 0.8333, 0.8333, 0.5507], ["C", 0.6667, 1.0, 0.5507], ["C", 0.8333, 0.3333, 0.5507], ["C", 0.0, 0.6667, 0.5507], ["C", 0.0, 0.1667, 0.5507], ["Si", 0.1667, 0.5, 0.5077], ["Si", 0.3333, 0.8333, 0.5077], ["Si", 0.1667, 1.0, 0.5077], ["Si", 0.3333, 0.3333, 0.5077], ["Si", 0.5, 0.6667, 0.5077], ["Si", 0.5, 0.1667, 0.5077], ["Si", 0.6667, 0.5, 0.5077], ["Si", 0.8333, 0.8333, 0.5077], ["Si", 0.6667, 1.0, 0.5077], ["Si", 0.8333, 0.3333, 0.5077], ["Si", 0.0, 0.6667, 0.5077], ["Si", 0.0, 0.1667, 0.5077], ["C", 0.1667, 0.6667, 0.4934], ["C", 0.3333, 0.0, 0.4934], ["C", 0.1667, 0.1667, 0.4934], ["C", 0.3333, 0.5, 0.4934], ["C", 0.5, 0.8333, 0.4934], ["C", 0.5, 0.3333, 0.4934], ["C", 0.6667, 0.6667, 0.4934], ["C", 0.8333, 0.0, 0.4934], ["C", 0.6667, 0.1667, 0.4934], ["C", 0.8333, 0.5, 0.4934], ["C", 0.0, 0.8333, 0.4934], ["C", 0.0, 0.3333, 0.4934], ["Si", 0.1667, 0.6667, 0.4505], ["Si", 0.3333, 0.0, 0.4505], ["Si", 0.1667, 0.1667, 0.4505], ["Si", 0.3333, 0.5, 0.4505], ["Si", 0.5, 0.8333, 0.4505], ["Si", 0.5, 0.3333, 0.4505], ["Si", 0.6667, 0.6667, 0.4505], ["Si", 0.8333, 0.0, 0.4505], ["Si", 0.6667, 0.1667, 0.4505], ["Si", 0.8333, 0.5, 0.4505], ["Si", 0.0, 0.8333, 0.4505], ["Si", 0.0, 0.3333, 0.4505], ["C", 1.0, 0.5, 0.4364], ["C", 0.1667, 0.8333, 0.4364], ["C", 0.0, 0.0, 0.4364], ["C", 0.1667, 0.3333, 0.4364], ["C", 0.3333, 0.6667, 0.4364], ["C", 0.3333, 0.1667, 0.4364], ["C", 0.5, 0.5, 0.4364], ["C", 0.6667, 0.8333, 0.4364], ["C", 0.5, 1.0, 0.4364], ["C", 0.6667, 0.3333, 0.4364], ["C", 0.8333, 0.6667, 0.4364], ["C", 0.8333, 0.1667, 0.4364], ["Si", 1.0, 0.5, 0.3934], ["Si", 0.1667, 0.8333, 0.3934], ["Si", 0.0, 0.0, 0.3934], ["Si", 0.1667, 0.3333, 0.3934], ["Si", 0.3333, 0.6667, 0.3934], ["Si", 0.3333, 0.1667, 0.3934], ["Si", 0.5, 0.5, 0.3934], ["Si", 0.6667, 0.8333, 0.3934], ["Si", 0.5, 1.0, 0.3934], ["Si", 0.6667, 0.3333, 0.3934], ["Si", 0.8333, 0.6667, 0.3934], ["Si", 0.8333, 0.1667, 0.3934], ["C", 0.1667, 0.6667, 0.3791], ["C", 0.3333, 0.0, 0.3791], ["C", 0.1667, 0.1667, 0.3791], ["C", 0.3333, 0.5, 0.3791], ["C", 0.5, 0.8333, 0.3791], ["C", 0.5, 0.3333, 0.3791], ["C", 0.6667, 0.6667, 0.3791], ["C", 0.8333, 0.0, 0.3791], ["C", 0.6667, 0.1667, 0.3791], ["C", 0.8333, 0.5, 0.3791], ["C", 0.0, 0.8333, 0.3791], ["C", 0.0, 0.3333, 0.3791], ["H", 0.1667, 0.6667, 0.3548], ["H", 0.3333, 0.0, 0.3548], ["H", 0.1667, 0.1667, 0.3548], ["H", 0.3333, 0.5, 0.3548], ["H", 0.5, 0.8333, 0.3548], ["H", 0.5, 0.3333, 0.3548], ["H", 0.6667, 0.6667, 0.3548], ["H", 0.8333, 0.0, 0.3548], ["H", 0.6667, 0.1667, 0.3548], ["H", 0.8333, 0.5, 0.3548], ["H", 0.0, 0.8333, 0.3548], ["H", 0.0, 0.3333, 0.3548], ["Si", 0.9992, 0.4991, 0.9994], ["Si", 0.1657, 0.8369, 0.0013], ["Si", 0.9998, 0.0018, 0.0021], ["Si", 0.1663, 0.3374, 0.0001], ["Si", 0.3367, 0.6706, 0.9986], ["Si", 0.3312, 0.1694, 0.0002], ["Si", 0.4989, 0.5038, 0.9994], ["Si", 0.671, 0.8365, 0.0011], ["Si", 0.4988, 0.0008, 0.9992], ["Si", 0.668, 0.3351, 0.0005], ["Si", 0.8309, 0.6643, 0.9992], ["Si", 0.8336, 0.1688, 0.0007], ["C", 0.1673, 0.6688, 0.0128], ["C", 0.3327, 0.0027, 0.0142], ["C", 0.1662, 0.1698, 0.0147], ["C", 0.3335, 0.5031, 0.0138], ["C", 0.5018, 0.8353, 0.0138], ["C", 0.4994, 0.3358, 0.0134], ["C", 0.6665, 0.6673, 0.0143], ["C", 0.8348, 0.0033, 0.015], ["C", 0.6663, 0.1676, 0.014], ["C", 0.8348, 0.501, 0.0144], ["C", 0.9975, 0.8329, 0.0143], ["C", 0.9996, 0.3349, 0.0145], ["Si", 0.1668, 0.6668, 0.0566], ["Si", 0.3334, 0.0006, 0.0571], ["Si", 0.1666, 0.1674, 0.0574], ["Si", 0.3338, 0.5009, 0.0568], ["Si", 0.5001, 0.8333, 0.0568], ["Si", 0.4996, 0.3337, 0.0568], ["Si", 0.6663, 0.6663, 0.057], ["Si", 0.8336, 0.0007, 0.0576], ["Si", 0.6666, 0.1667, 0.057], ["Si", 0.8338, 0.5001, 0.057], ["Si", 0.999, 0.8326, 0.0573], ["Si", 0.9997, 0.3336, 0.0572], ["C", 0.1667, 0.5, 0.0713], ["C", 0.3333, 0.8333, 0.0713], ["C", 0.1667, 1.0, 0.0713], ["C", 0.3333, 0.3333, 0.0713], ["C", 0.5, 0.6667, 0.0713], ["C", 0.5, 0.1667, 0.0713], ["C", 0.6667, 0.5, 0.0713], ["C", 0.8333, 0.8333, 0.0713], ["C", 0.6667, 1.0, 0.0713], ["C", 0.8333, 0.3333, 0.0713], ["C", 0.0, 0.6667, 0.0713], ["C", 0.0, 0.1667, 0.0713], ["Si", 0.1667, 0.5, 0.1143], ["Si", 0.3333, 0.8333, 0.1143], ["Si", 0.1667, 1.0, 0.1143], ["Si", 0.3333, 0.3333, 0.1143], ["Si", 0.5, 0.6667, 0.1143], ["Si", 0.5, 0.1667, 0.1143], ["Si", 0.6667, 0.5, 0.1143], ["Si", 0.8333, 0.8333, 0.1143], ["Si", 0.6667, 1.0, 0.1143], ["Si", 0.8333, 0.3333, 0.1143], ["Si", 0.0, 0.6667, 0.1143], ["Si", 0.0, 0.1667, 0.1143], ["C", 0.1667, 0.6667, 0.1286], ["C", 0.3333, 0.0, 0.1286], ["C", 0.1667, 0.1667, 0.1286], ["C", 0.3333, 0.5, 0.1286], ["C", 0.5, 0.8333, 0.1286], ["C", 0.5, 0.3333, 0.1286], ["C", 0.6667, 0.6667, 0.1286], ["C", 0.8333, 0.0, 0.1286], ["C", 0.6667, 0.1667, 0.1286], ["C", 0.8333, 0.5, 0.1286], ["C", 0.0, 0.8333, 0.1286], ["C", 0.0, 0.3333, 0.1286], ["Si", 0.1667, 0.6667, 0.1714], ["Si", 0.3333, 0.0, 0.1714], ["Si", 0.1667, 0.1667, 0.1714], ["Si", 0.3333, 0.5, 0.1714], ["Si", 0.5, 0.8333, 0.1714], ["Si", 0.5, 0.3333, 0.1714], ["Si", 0.6667, 0.6667, 0.1714], ["Si", 0.8333, 0.0, 0.1714], ["Si", 0.6667, 0.1667, 0.1714], ["Si", 0.8333, 0.5, 0.1714], ["Si", 0.0, 0.8333, 0.1714], ["Si", 0.0, 0.3333, 0.1714], ["C", 1.0, 0.5, 0.1856], ["C", 0.1667, 0.8333, 0.1856], ["C", 0.0, 0.0, 0.1856], ["C", 0.1667, 0.3333, 0.1856], ["C", 0.3333, 0.6667, 0.1856], ["C", 0.3333, 0.1667, 0.1856], ["C", 0.5, 0.5, 0.1856], ["C", 0.6667, 0.8333, 0.1856], ["C", 0.5, 1.0, 0.1856], ["C", 0.6667, 0.3333, 0.1856], ["C", 0.8333, 0.6667, 0.1856], ["C", 0.8333, 0.1667, 0.1856], ["Si", 1.0, 0.5, 0.2286], ["Si", 0.1667, 0.8333, 0.2286], ["Si", 0.0, 0.0, 0.2286], ["Si", 0.1667, 0.3333, 0.2286], ["Si", 0.3333, 0.6667, 0.2286], ["Si", 0.3333, 0.1667, 0.2286], ["Si", 0.5, 0.5, 0.2286], ["Si", 0.6667, 0.8333, 0.2286], ["Si", 0.5, 1.0, 0.2286], ["Si", 0.6667, 0.3333, 0.2286], ["Si", 0.8333, 0.6667, 0.2286], ["Si", 0.8333, 0.1667, 0.2286], ["C", 0.1667, 0.6667, 0.2429], ["C", 0.3333, 0.0, 0.2429], ["C", 0.1667, 0.1667, 0.2429], ["C", 0.3333, 0.5, 0.2429], ["C", 0.5, 0.8333, 0.2429], ["C", 0.5, 0.3333, 0.2429], ["C", 0.6667, 0.6667, 0.2429], ["C", 0.8333, 0.0, 0.2429], ["C", 0.6667, 0.1667, 0.2429], ["C", 0.8333, 0.5, 0.2429], ["C", 0.0, 0.8333, 0.2429], ["C", 0.0, 0.3333, 0.2429], ["H", 0.1667, 0.6667, 0.2672], ["H", 0.3333, 0.0, 0.2672], ["H", 0.1667, 0.1667, 0.2672], ["H", 0.3333, 0.5, 0.2672], ["H", 0.5, 0.8333, 0.2672], ["H", 0.5, 0.3333, 0.2672], ["H", 0.6667, 0.6667, 0.2672], ["H", 0.8333, 0.0, 0.2672], ["H", 0.6667, 0.1667, 0.2672], ["H", 0.8333, 0.5, 0.2672], ["H", 0.0, 0.8333, 0.2672], ["H", 0.0, 0.3333, 0.2672], ["O", 0.3375, 0.4478, 0.8208], ["Ga", 0.2842, 0.5803, 0.8763], ["O", 0.1403, 0.5102, 0.8475], ["O", 0.7613, 0.2882, 0.7222], ["O", 0.4738, 0.0544, 0.8882], ["Tb", 0.2659, 0.2978, 0.9248], ["O", 0.8572, 0.8196, 0.7153], ["O", 0.1592, 0.8449, 0.9632], ["O", 0.6728, 0.834, 0.6587], ["Ga", 0.8723, 0.4428, 0.7941], ["O", 0.8351, 0.2951, 0.9056], ["O", 0.0055, 0.6891, 0.7155], ["Tb", 0.1995, 0.6657, 0.6879], ["O", 0.1883, 0.5182, 0.7294], ["Ga", 0.4425, 0.6423, 0.8134], ["O", 0.6373, 0.9214, 0.7666], ["O", 0.3138, 0.0159, 0.7714], ["Ga", 0.8738, 0.7598, 0.893], ["Ga", 0.3263, 0.0754, 0.8737], ["O", 0.0228, 0.4177, 0.7812], ["O", 0.6412, 0.4864, 0.7172], ["O", 0.8023, 0.5189, 0.7653], ["Ga", 0.4812, 0.7841, 0.7446], ["O", 0.368, 0.6699, 0.7775], ["Ga", 0.889, 0.7025, 0.746], ["O", 0.1217, 0.7222, 0.7822], ["O", 0.1582, 0.3196, 0.6591], ["Ga", 0.1565, 0.9969, 0.9448], ["O", 0.6304, 0.6892, 0.8046], ["Tb", 0.8274, 0.1542, 0.7471], ["O", 0.2085, 0.0608, 0.9064], ["O", 0.6772, 0.9802, 0.9152], ["Ga", 0.7499, 0.8591, 0.7844], ["O", 0.9896, 0.6795, 0.8975], ["Ga", 0.2152, 0.8848, 0.805], ["O", 0.5384, 0.346, 0.9149], ["O", 0.4462, 0.2886, 0.7897], ["Ga", 0.5011, 0.5128, 0.6994], ["O", 0.725, 0.2356, 0.7862], ["O", 0.0113, 0.2007, 0.7162], ["O", 0.1502, 0.8254, 0.6607], ["Ga", 0.9909, 0.3369, 0.9366], ["O", 0.669, 0.3208, 0.6587], ["Ga", 0.7733, 0.6471, 0.8218], ["O", 0.8636, 0.0433, 0.8026], ["Tb", 0.8495, 0.1082, 0.8806], ["O", 0.7072, 0.9997, 0.7116], ["Tb", 0.8202, 0.4887, 0.6895], ["Tb", 0.6257, 0.1193, 0.6846], ["Ga", 0.6592, 0.4977, 0.9433], ["O", 0.3916, 0.5052, 0.896], ["O", 0.671, 0.3417, 0.9634], ["O", 0.8854, 0.9234, 0.9055], ["Tb", 0.6138, 0.1594, 0.9282], ["O", 0.3407, 0.6534, 0.6582], ["O", 0.1648, 0.3458, 0.9631], ["Ga", 0.7085, 0.8378, 0.6979], ["O", 0.693, 0.8477, 0.9641], ["O", 0.6832, 0.6277, 0.9068], ["Ga", 0.9963, 0.1701, 0.6753], ["O", 0.9985, 0.0006, 0.6607], ["O", 0.8748, 0.8041, 0.8483], ["O", 0.3584, 0.7604, 0.8991], ["O", 0.1606, 0.2492, 0.7709], ["O", 0.8208, 0.6491, 0.9624], ["Ga", 0.0073, 0.8434, 0.6853], ["Ga", 0.4468, 0.3618, 0.8266], ["O", 0.0161, 0.1914, 0.9184], ["Tb", 0.6011, 0.3177, 0.7508], ["O", 0.0035, 0.5037, 0.6607], ["O", 0.3375, 0.3408, 0.7151], ["O", 0.8392, 0.1677, 0.9628], ["O", 0.3508, 0.8244, 0.7256], ["O", 0.6396, 0.9976, 0.8467], ["Ga", 0.54, 0.4642, 0.8845], ["O", 0.1206, 0.488, 0.9067], ["Ga", 0.4532, 0.898, 0.8642], ["O", 0.1402, 0.0126, 0.8101], ["Ga", 0.254, 0.1511, 0.7809], ["O", 0.454, 0.1422, 0.7163], ["O", 0.4655, 0.9651, 0.657], ["Ga", 0.1809, 0.3419, 0.7334], ["O", 0.4257, 0.7206, 0.848], ["Tb", 0.0965, 0.3224, 0.8198], ["O", 0.0065, 0.4933, 0.9618], ["O", 0.8801, 0.7939, 0.7814], ["Ga", 0.7369, 0.1253, 0.8175], ["Ga", 0.8477, 0.0054, 0.9402], ["O", 0.0005, 1.0, 0.964], ["O", 0.8501, 0.6793, 0.6605], ["Ga", 0.3034, 0.9629, 0.7317], ["Tb", 0.5296, 0.7379, 0.928], ["O", 0.5015, 0.51, 0.9614], ["O", 0.5072, 0.4951, 0.6595], ["O", 0.3101, 0.1655, 0.9626], ["O", 0.8347, 0.1641, 0.6585], ["Tb", 0.1663, 0.6857, 0.9313], ["O", 0.3437, 0.6789, 0.9612], ["O", 0.8695, 0.543, 0.8271], ["O", 0.6146, 0.4997, 0.8455], ["O", 0.3758, 0.2576, 0.8613], ["Ga", 0.3127, 0.1727, 0.6956], ["Ga", 0.1729, 0.5962, 0.7664], ["O", 0.3394, 0.1655, 0.6572], ["O", 0.304, 0.9282, 0.8429], ["O", 0.0423, 0.1448, 0.8525], ["O", 0.1679, 0.9952, 0.7118], ["Tb", 0.9439, 0.4748, 0.8712], ["Ga", 0.9786, 0.9844, 0.8304], ["O", 0.4932, 0.0017, 0.9629], ["O", 0.8762, 0.2757, 0.8402], ["O", 0.537, 0.6884, 0.7172]]}, "definitions": "The barrier for holes is the channel's valence edge less the insulator's, and that for electrons is the insulator's conduction edge less the channel's. By our own rule, the glass's valence edge passes over one filled level for every 20 anions, which in oxides usually puts it 0.2 to 0.7 eV under the highest, and with nitrogen can put it further. Its conduction edge passes over up to as many empty levels that are spread over fewer than ten atoms.", "run_times": ["r²SCAN and HSE06 on the channel's crystal in our DFT code (8 atoms): 8 s on 16 vCPUs (Intel Xeon).", "melt, quench and vibrations of the glass with PET-MAD, 6 runs (115 atoms): 1,170 to 2,497 s each on 4 vCPUs (AMD EPYC, Intel Xeon).", "r²SCAN relaxation of the glass in our DFT code, 6 runs (115 atoms): 179 to 767 s each on 16 vCPUs (Intel Xeon).", "levels of the glass in our DFT code, once with HSE06 and twice with dielectric-dependent PBE0, 6 runs (115 atoms): 615 to 2,242 s each on 16 vCPUs (Intel Xeon).", "melt and quench of the insulator on the channel with PET-MAD, 10 runs (280 atoms): 1,416 to 3,960 s each on 16 vCPUs (AMD EPYC).", "r²SCAN relaxation of the stack in our DFT code, 10 runs (376 atoms): 241 to 422 s each on 16 vCPUs (Intel Xeon)."]}